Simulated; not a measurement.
{"formula": "SrBePF", "space_group": "P4/nmm", "property": "elastic stiffness", "method": {"name": "r²SCAN, from the stresses under strains of about 1% with the atoms relaxed, at 0 K", "program": "dft", "known_error": "In our tests of r²SCAN on semiconductors and insulators without moments, the bulk modulus was typically 6% from the measured one (167 crystals), and the shear modulus 4%, mostly too high (57)."}, "notes": ["The constants are the independent ones, in Voigt's notation, with x along a and y in the plane of a and b.", "The first three moduli are a polycrystal's, as Hill's means of Reuss's and Voigt's bounds, and they give the sound speeds and the Debye temperature. The hydrostatic bulk modulus is a single crystal's, in the limit of zero pressure. The minimum conductivity is Cahill's estimate of what vibrations alone would carry in the same solid fully disordered, at high temperature, and isn't the crystal's.", "An elastically stable crystal can still have unstable vibrations.", "The remaining notes are on the crystal's structure and ground state.", "The gap in r²SCAN is typically 20 to 30% too narrow, by our tests."], "structure": {"origin_choice": 2, "cell": {"a": 3.83, "c": 8.908}, "sites": [["Sr", "2c", 0.25, 0.25, 0.3311], ["Be", "2a", 0.75, 0.25, 0], ["P", "2c", 0.25, 0.25, 0.8624], ["F", "2b", 0.75, 0.25, 0.5]], "relaxed_in": "r²SCAN", "starting_structure": "a calculated one, made by putting other elements into a structure from the Materials Project or the Crystallography Open Database and relaxing it with the learned potential PET-OMat"}, "values": {"bulk_modulus_GPa": 73.7, "shear_modulus_GPa": 46.5, "young_modulus_GPa": 115, "poisson_ratio": 0.24, "elastically_stable": true, "elastic_constants_GPa": {"C11": 149, "C12": 35.5, "C13": 46.0, "C33": 113, "C44": 50.3, "C66": 40.2}, "density_g_per_cm3": 3.73, "hydrostatic_bulk_modulus_GPa": 73.4, "bulk_modulus_bounds_GPa": [73.4, 74.0], "shear_modulus_bounds_GPa": [45.9, 47.1], "universal_anisotropy_index": 0.14, "bulk_over_shear_modulus": 1.59, "young_moduli_along_x_y_z_GPa": [128, 128, 90.1], "linear_compressibilities_along_x_y_z_per_TPa": [4.03, 4.03, 5.57], "longitudinal_sound_speed_km_per_s": 6.03, "transverse_sound_speed_km_per_s": 3.53, "mean_sound_speed_km_per_s": 3.92, "debye_temperature_K": 459, "minimum_lattice_thermal_conductivity_W_per_m_K": 1.1}, "ground_state": {"method": "r²SCAN", "program": "dft", "energy_above_hull_meV_per_atom": 0, "magnetic_order": "none"}, "run_times": {"this_property": ["r²SCAN relaxation in a fixed cell for the elastic constants, 4 runs (8 atoms, 128 k-points): from 11 s (3 steps) to 21 s (4 steps) on 4 vCPUs (Intel Xeon), summing to 60 s."]}}